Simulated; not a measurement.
{"formula": "YInCl4", "space_group": "C2/c", "property": "relaxed structure and formation energy", "method": {"name": "r²SCAN+rVV10", "program": "dft"}, "notes": ["The hull is built from a list of measured and predicted phases of these elements, in the same method. Most of those were relaxed by a learned potential and then loosely by DFT, which in a few left the potential's cell as it was.", "In our tests the cohesive energies of 22 transition metals missed by 0.4 eV per atom on average, and a compound carries its elements' errors in proportion.", "A label such as Cl1 counts that element's sites, in the structure's order.", "Our list of phases has no other structure of this formula, so none was compared.", "The gap of a halide in r²SCAN+rVV10 is typically 25 to 35% too narrow, by our tests."], "structure": {"cell": {"a": 15.948, "b": 6.421, "c": 7.082, "beta": 106.46}, "sites": [["Y", "4c", 0.25, 0.25, 0], ["In", "4e", 0, 0.2674, 0.25], ["Cl", "8f", 0.0962, 0.0941, 0.9604], ["Cl", "8f", 0.1906, 0.4141, 0.6417]], "relaxed_in": "r²SCAN+rVV10", "before_relaxation": {"source": "a calculated one from the Alexandria database", "space_group": "C2/c", "cell": {"a": 16.375, "b": 6.665, "c": 7.378, "beta": 103.81}, "sites": [["Y", "4c", 0.25, 0.25, 0], ["In", "4e", 0, 0.2414, 0.25], ["Cl", "8f", 0.1001, 0.0957, 0.9601], ["Cl", "8f", 0.1939, 0.4425, 0.6732]]}}, "values": {"formation_energy_eV_per_atom": -2.128, "energy_above_hull_meV_per_atom": 25, "cohesive_energy_eV_per_atom": 4.17, "band_gap_eV": 3.5, "gap_is_direct": false, "least_direct_gap_eV": 3.62, "density_g_per_cm3": 3.3, "volume_Å3_per_atom": 28.98, "magnetic_order": "none", "dimensions_of_bonding": 3, "is_polar": false, "nearest_neighbours_Å": {"Y–Cl": 2.59, "In–Cl": 2.94}, "neighbours": {"Y": "6 Cl (2 at 2.59 and 4 at 2.66 Å) [YCl₆ octahedron, angles 86 to 94°]", "In": "4 Cl (2 at 2.94 and 2 at 3.09 Å) [InCl₄, all to one side, with angles of 71, 76, 77 and 138°; 2 more Cl at 3.61 Å]", "Cl1": "1 Y at 2.59 Å and 2 In at 2.94 and 3.09 Å", "Cl2": "2 Y at 2.66 Å (128° apart)"}, "lowest_mixture_of_other_formulas": [{"formula": "Y2InCl7", "space_group": "Pnma", "share_of_atoms": 0.556, "formation_energy_eV_per_atom": -2.375, "structure_is_from": "the Materials Project"}, {"formula": "YIn2Cl5", "space_group": "Pnma", "share_of_atoms": 0.444, "formation_energy_eV_per_atom": -1.876, "structure_is_by_analogy": true}], "energy_above_that_mixture_meV_per_atom": 25}, "notes_on_the_results": {"notes": ["DFT reaches this structure both by itself and after a learned potential has taken the relaxation's first steps. No distortion of lower symmetry was looked for, except any that an order of spins or orbitals brings, so the crystal may be unstable against one.", "Through its 6 Cl, Y shares corners with 4 Y (Y–Cl–Y 128°) and 4 In. Through its 4 Cl, In shares edges with 2 In, and corners with 4 Y.", "The formation energy is relative to hcp Y (ferromagnetic in r²SCAN+rVV10, unlike the real metal; the moments lower that metal by about 40 meV per Y atom), fcc In and Cl₂ molecules.", "No moments survive from a start with parallel spins.", "The band gap is indirect, from Γ to the zone-boundary point k = (0.5, 0.5, −0.5). The least direct gap lies at Γ. Here k is in the reciprocal axes of the conventional cell."], "on_the_method": {"known_error": "On compounds with a large volume per atom in our tests, it missed measured formation enthalpies by 0.06 eV per atom and volumes by 1.7% on average. Its competing phases and elements may have used any of our builds. Put on one zero, their energies agreed within 0.13 meV per atom in nine of ten, but about one magnetic run in fifty ended in another state."}}, "run_times": {"relaxation_and_ground_state": ["The learned potential PET-MAD, first guess at the structure, which DFT may not use (12 atoms): 13 s on 4 vCPUs (Intel Xeon).", "r²SCAN+rVV10 single point, 2 runs (12 atoms, spin-polarised): 28 s (36 k-points) and 28 s (30 k-points) on 4 vCPUs (Intel Xeon).", "r²SCAN+rVV10 relaxation, 2 runs (12 atoms): 4 s (120 k-points, 2 steps) and 11 s (36 k-points, 7 steps) on 16 vCPUs.", "r²SCAN+rVV10 relaxation, 2 runs (12 atoms): 9 s (15 k-points, 6 steps) and 17 s (16 k-points, 4 steps) on 4 vCPUs (Intel Xeon).", "r²SCAN+rVV10 single point with band energies, 2 runs (12 atoms, 36 k-points): 3 s (bands at 27 k-points) and 7 s (bands at 85 k-points) on 16 vCPUs.", "Together these used 13 vCPU-minutes."]}}